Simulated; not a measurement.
{"formula": "Ba2CeHgSe5", "space_group": "Cmc2_1", "property": "Bader charges", "method": {"name": "r²SCAN+rVV10, with Bader's analysis of the density", "program": "our DFT code", "known_error": "In our tests on over 100 crystals, our DFT code's and VASP's mean charges of an element differed by 0.01 e in the median, and by about 0.3 e at most, in perchlorates, where our DFT code's match a calculation with all the electrons."}, "notes": ["Sites are numbered by element in the order of the structure's list, and are given only where an element's atoms differ by 0.05 e or more.", "A Bader charge is not an oxidation state: in a salt it's usually smaller, and in an alloy it also counts how the atoms share the space.", "Our own script averages the atoms' charges, and gives any maximum of the density on a bond between two like atoms of a non-metal or metalloid to those atoms.", "The values leave out spin–orbit coupling.", "The remaining notes are on the crystal's structure and ground state.", "r²SCAN leaves the 4f electron of trivalent Ce at the Fermi level, which can make an insulator a metal. A partly filled 4f shell has several states in r²SCAN, and a calculation can end in one that is up to 0.1 eV per atom above the lowest.", "Without spin–orbit coupling, a narrow gap in r²SCAN+rVV10 of a compound of Sb, Te, Hg or Tl can be too wide as well as too narrow.", "With spin–orbit coupling a gap in r²SCAN+rVV10 is usually too narrow, so it needn't be nearer the real one than the gap without."], "caution": "The crystal's structure or ground state is in some doubt; see the notes after the results.", "values": {"mean_charges_e": {"Ba": 1.46, "Ce": 1.84, "Hg": 0.32, "Se": -1.01}, "charges_of_unlike_sites_e": {"Se1": -0.69, "Se2": -1.12, "Se3": -1.1, "Se4": -1.19, "Se5": -0.96}, "mean_basin_volumes_Å3": {"Ba": 27.1, "Ce": 19.8, "Hg": 25.5, "Se": 33.8}}, "structure": {"cell": {"a": 4.344, "b": 18.699, "c": 13.22}, "sites": [["Ba", "4a", 0, 0.1138, 0], ["Ba", "4a", 0, 0.1263, 0.3731], ["Ce", "4a", 0, 0.2049, 0.6759], ["Hg", "4a", 0, 0.4594, 0.2412], ["Se", "4a", 0, 0.0534, 0.6287], ["Se", "4a", 0, 0.2912, 0.0336], ["Se", "4a", 0, 0.3051, 0.3212], ["Se", "4a", 0, 0.3539, 0.6837], ["Se", "4a", 0, 0.4961, 0.9235]], "relaxed_in": "r²SCAN+rVV10", "starting_structure": "a calculated one from the Alexandria database"}, "ground_state": {"method": "r²SCAN+rVV10", "program": "our DFT code", "energy_above_hull_meV_per_atom": 0, "magnetic_order": "none"}, "notes_on_the_results": {"notes": ["The remaining notes are on the crystal's structure and ground state.", "The ground state's band edges weren't searched for again with spin–orbit coupling, so its gap with that may be too wide.", "Its Ce comes out tetravalent, with no moment, which is doubtful in a compound without N, O, F or Cl: in our tests Ce was trivalent in all 30 such compounds that had a gap and a measured structure, though most of their formulas ask for that. So the real crystal, if it exists, may have moments on Ce, and then a narrower gap or none, whatever the method's usual error."]}, "run_times": {"this_property": ["Our DFT code, r²SCAN+rVV10 single point with Bader charges (18 atoms, 80 k-points): 1.7 min on 16 vCPUs (Intel Xeon)."]}}